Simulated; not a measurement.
{"formula": "RbAcSn2Cl8", "space_group": "P-1", "property": "Bader charges", "method": {"name": "r²SCAN+rVV10, with Bader's analysis of the density", "program": "our DFT code", "known_error": "In our tests on over 100 crystals, our DFT code's and VASP's mean charges of an element differed by 0.01 e in the median, and by about 0.3 e at most, in perchlorates, where our DFT code's match a calculation with all the electrons."}, "notes": ["Sites are numbered by element in the order of the structure's list, and are given only where an element's atoms differ by 0.05 e or more.", "A Bader charge is not an oxidation state: in a salt it's usually smaller, and in an alloy it also counts how the atoms share the space.", "Our own script averages the atoms' charges, and gives any maximum of the density on a bond between two like atoms of a non-metal or metalloid to those atoms.", "The values leave out spin–orbit coupling.", "The remaining notes are on the crystal's structure and ground state.", "The gap of a halide in r²SCAN+rVV10 is typically 25 to 35% too narrow, by our tests."], "caution": "The crystal's structure or ground state is in some doubt; see the notes after the results.", "structure": {"cell": {"a": 6.085, "b": 7.418, "c": 9.476, "alpha": 60.02, "beta": 66.51, "gamma": 83.22}, "sites": [["Rb", "1a", 0, 0, 0], ["Ac", "1b", 0, 0, 0.5], ["Sn", "2i", 0.5399, 0.5456, 0.2275], ["Cl", "2i", 0.3267, 0.9283, 0.2197], ["Cl", "2i", 0.2418, 0.3471, 0.5456], ["Cl", "2i", 0.3015, 0.8272, 0.7107], ["Cl", "2i", 0.202, 0.4465, 0.1732]], "relaxed_in": "r²SCAN+rVV10", "starting_structure": "a calculated one from the Alexandria database"}, "values": {"mean_charges_e": {"Rb": 0.86, "Ac": 2.3, "Sn": 1.3, "Cl": -0.72}, "charges_of_unlike_sites_e": {"Cl1": -0.76, "Cl2": -0.69, "Cl3": -0.73, "Cl4": -0.7}, "mean_basin_volumes_Å3": {"Rb": 27.1, "Ac": 24.5, "Sn": 24.4, "Cl": 29.7}}, "ground_state": {"method": "r²SCAN+rVV10", "program": "our DFT code", "energy_above_hull_meV_per_atom": 78, "magnetic_order": "none"}, "notes_on_the_results": {"notes": ["The remaining notes are on the crystal's structure and ground state.", "The crystal's relaxation moved far from the starting structure."]}, "run_times": {"this_property": ["Our DFT code, r²SCAN+rVV10 single point with Bader charges (12 atoms, 120 k-points): 24 s on 16 vCPUs (Intel Xeon)."]}}